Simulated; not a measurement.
{"formula": "Rb3KZn2Sn2", "space_group": "Pm", "property": "orbital make-up of the electronic states", "method": {"name": "r²SCAN, with Löwdin's projections of the states", "program": "our DFT code", "known_error": "In our tests on 61 crystals, our DFT code and VASP agreed within 0.05 eV on a centre and 1 point on a share nine times in ten, but another choice of orbitals often changes a share by 10 to 60% of itself, and typically moves a centre by 0.1 eV, or by 0.3 for an early metal's d and 0.7 for a metal's p."}, "notes": ["Our DFT code projects the states on free atoms' orbitals, made orthogonal by Löwdin's method, and our own script averages over energy, so counts and shares are approximate.", "A shell's centre is the mean energy of the middle 80% of its filled states, over all its element's atoms, and its marks are the means around their 10% and 90% points. Its count includes its share of the bonds, so a formally empty shell has one too.", "In our tests against measurement (in arXiv:1505.05245 and arXiv:2007.11150), r²SCAN put the d states of Zn and Cd 1.6 to 3.2 eV too high.", "Energies are from the valence-band top, and states are counted down to −17 eV. A shell may have gaps between its marks, so its centre is a mean and needn't be a level. Weight in a distant band can pull a mark far out, and the centre too.", "The shares of the highest filled and the lowest empty state are means over any states that are degenerate with them. Those within 0.3 eV can differ, since a flatter band nearby can outweigh that state.", "These states are calculated without spin–orbit coupling, which would split Rb 4p and Sn 5p."], "caution": "Some of these results are doubtful; see the notes after them.", "values": {"filled_shells": {"Rb 4p": {"electrons_per_atom": 6.0, "centre_eV": -12.63, "lower_mark_eV": -12.8, "upper_mark_eV": -12.4}, "K 3p": {"electrons_per_atom": 6.0, "centre_eV": -15.45, "lower_mark_eV": -15.5, "upper_mark_eV": -15.4}, "Zn 3d": {"electrons_per_atom": 10.0, "centre_eV": -7.14, "lower_mark_eV": -7.4, "upper_mark_eV": -6.9}, "Sn 5s": {"electrons_per_atom": 1.7, "centre_eV": -6.52, "lower_mark_eV": -8.1, "upper_mark_eV": -3.0}, "Sn 5p": {"electrons_per_atom": 4.0, "centre_eV": -1.15, "lower_mark_eV": -3.3, "upper_mark_eV": -0.3}}, "shares_within_0.3_eV_of_the_valence_band_top_percent": {"Sn 5p": 81, "Zn 3d": 1, "the rest": 18}, "shares_within_0.3_eV_of_the_conduction_band_bottom_percent": {"Sn 5p": 17, "the rest": 83}, "shares_of_the_highest_filled_state_percent": {"Sn 5p": 88, "Zn 3d": 1, "the rest": 11}, "shares_of_the_lowest_empty_state_percent": {"Sn 5p": 19, "Sn 5s": 1, "the rest": 80}}, "structure": {"cell": {"a": 6.85, "b": 6.618, "c": 7.139, "beta": 107.69}, "sites": [["Rb", "1a", 0, 0, 0], ["Rb", "1a", 0.3434, 0, 0.6729], ["Rb", "1b", 0.0515, 0.5, 0.3518], ["K", "1b", 0.7143, 0.5, 0.6819], ["Zn", "2c", 0.5253, 0.2493, 0.181], ["Sn", "1a", 0.7619, 0, 0.4252], ["Sn", "1b", 0.2986, 0.5, 0.9299]], "relaxed_in": "r²SCAN", "starting_structure": "a calculated one from the Open Quantum Materials Database"}, "ground_state": {"method": "r²SCAN", "program": "our DFT code", "energy_above_hull_meV_per_atom": 2, "magnetic_order": "none"}, "notes_on_the_results": {"notes": ["The highest energy at which Rb 4p holds most of the states is −12.38 eV, and the next band begins 4.05 eV above that. The highest energy at which K 3p holds most of the states is −15.43 eV, and the next band begins 2.55 eV above that.", "The rest of the states lies in shells that aren't named, such as most elements' outer s, or in no orbital, as between the atoms. At the conduction-band bottom it is so large that the named shells are a poor description. Most metals' empty p shells aren't projected on, so their neighbours' counts and shares take in part of that weight.", "The remaining notes are on the crystal's structure and ground state.", "At its size, the gap in r²SCAN is typically 20 to 40% too narrow, by our tests, and can be under half the real one."]}, "run_times": {"this_property": ["Our DFT code, r²SCAN single point with density of states (8 atoms, 5×5×5 k-mesh, 648-point k-mesh for the density of states): 57 s on 16 vCPUs (Intel Xeon)."]}}